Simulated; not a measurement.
{"formula": "BaSr3Pt2", "space_group": "C2/m", "property": "plasma frequency and Fermi velocity", "method": {"name": "r²SCAN+rVV10", "program": "The DFT code and BoltzTraP2 26.3.1", "known_error": "In our tests on 28 metals, its plasma frequencies missed the measured ones by 13% in the median and were mostly too high, most of all in the magnets Fe and FeSn, at 1.7 and 2.6 times the measured."}, "notes": ["BoltzTraP2 interpolated the bands from 925 irreducible k-points. The sums over the Fermi surface are at 300 K, without spin–orbit coupling. The plasma frequency is Drude's, unscreened. All electrons are taken to have one mean free path λ, which isn't calculated. Correlations that make electrons heavier are left out."], "structure": {"cell": {"a": 18.937, "b": 4.425, "c": 14.166, "beta": 127.21}, "sites": [["Ba", "4i", 0.0633, 0, 0.195], ["Sr", "4i", 0.1887, 0, 0.5554], ["Sr", "4i", 0.307, 0, 0.9452], ["Sr", "4i", 0.4385, 0, 0.3048], ["Pt", "4i", 0.1237, 0, 0.8745], ["Pt", "4i", 0.3739, 0, 0.6206]], "relaxed_in": "r²SCAN+rVV10", "starting_structure": "a calculated one from the Alexandria database"}, "values": {"plasma_frequency_eV": 2.37, "rms_fermi_velocity_1e5_m_per_s": 4.63, "resistivity_times_mean_free_path_1e-16_ohm_m2": 42.7, "lowest_plasma_frequency_eV": 2.2, "highest_plasma_frequency_eV": 2.56, "resistivity_times_mean_free_path_along_best_axis_1e-16_ohm_m2": 38.8, "resistivity_times_mean_free_path_along_worst_axis_1e-16_ohm_m2": 46.5}, "ground_state": {"method": "r²SCAN+rVV10", "program": "dft", "energy_above_hull_meV_per_atom": 44, "magnetic_order": "none"}, "notes_on_the_results": {"notes": ["The plasma frequency is 2.56 eV along [10−1], 2.33 along b and 2.20 at 21° from the normal to the ab plane, with a root mean square of 2.37. On their own k-mesh, these sums have 0.39 states per eV and atom at the Fermi level.", "The resistivity times λ is 38.8 × 10⁻¹⁶ Ω m² at 11° from a, 43.4 along b and 46.5 at 11° from the normal to the ab plane, with a harmonic mean of 42.7."]}, "run_times": {"this_property": ["r²SCAN+rVV10 single point with band energies, 7 runs (12 atoms, 108 k-points): from 16 s (bands at 60 k-points) to 51 s (bands at 925 k-points) on 16 vCPUs (AMD EPYC), summing to 3.5 min.", "BoltzTraP2, band interpolation and Boltzmann transport, 4 runs (12 atoms, 6 bands): from 2 s (60 irreducible k-points) to 6 s (925 irreducible k-points) on 4 vCPUs (AMD EPYC), summing to 13 s.", "Together these used 56 vCPU-minutes."]}}